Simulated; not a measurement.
{"formula": "ReB2", "space_group": "P6_3/mmc", "property": "surface energy and work function", "of": {"face": "(1 0 -1 0)", "termination": "ReB2, with ReB2 at 0.84 Å beneath it as cut"}, "method": {"name": "r²SCAN on a slab", "program": "dft", "known_error": "In our r²SCAN tests, work functions were 0.2 eV too low on average and up to 0.7 (37 faces of 16 crystals), and five elements' mean surface energies within 21% of measurement; compounds' are untested."}, "notes": ["The surface stress is rough: in our test on one face of a metal, it went from 0.8 to 1.9 N/m with the mesh and the thickness.", "The cut breaks 18.5 Re–B (2.25 Å), 18.5 Re–Re (2.90 Å) and 9.2 B–B (1.82 Å) bonds per nm², for the two new faces together.", "The slab is bare and stoichiometric. A learned potential (PET-OMat) chose its cut and starting positions, from which r²SCAN relaxed it. A reconstruction may have been missed, and no other thickness was tried.", "The values leave out spin–orbit coupling."], "values": {"surface_energy_J_per_m2": 3.38, "work_function_eV": 4.74, "tensile_surface_stress_averaged_over_directions_N_per_m": -0.7, "outer_atoms_move_out_from_slab_middle_A": {"Re": -0.15, "B": -0.15}}, "structure": {"cell": {"a": 2.903, "c": 7.461}, "sites": [["Re", "2c", "1/3", "2/3", 0.25], ["B", "4f", "1/3", "2/3", 0.5481]], "relaxed_in": "r²SCAN", "starting_structure": "a measured one from the Crystallography Open Database", "slab": {"atoms": 30, "thickness_A": 12.6, "surface_cell": {"a": 2.9, "b": 7.46, "gamma": 90.0}}}, "ground_state": {"method": "r²SCAN", "program": "dft", "energy_above_hull_meV_per_atom": 0, "magnetic_order": "none"}, "run_times": {"this_property": ["The learned potential PET-OMat, first guess at the structure, which DFT may not use (6 atoms): 7 s on 4 vCPUs (AMD EPYC).", "The learned potential PET-OMat, screening and relaxations of candidate slabs, 3 runs (at most 112 atoms): from 32 s (1 face) to 4.3 min (13 faces) on 16 vCPUs (AMD EPYC), summing to 6.2 min.", "r²SCAN relaxation in a fixed cell, 3 runs (cell with vacuum): from 9 s (12 atoms, 169 k-points, 5 steps) to 38 s (30 atoms, 65 k-points, 6 steps) on 16 vCPUs (AMD EPYC), summing to 63 s.", "r²SCAN single point, 2 runs (30 atoms, cell with vacuum): 27 s (152 k-points) and 48 s (133 k-points) on 16 vCPUs (AMD EPYC).", "r²SCAN single point, 4 runs: from 12 s (6 atoms, 3,249 k-points) to 71 s (6 atoms, 3,724 k-points) on 4 vCPUs, summing to 2.3 min.", "Together these used 2.4 vCPU-hours.", "These runs were for 3 cuts of its faces together."]}}